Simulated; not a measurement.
{"formula": "Sr2MgMoO6", "space_group": "I4/m", "property": "relaxed structure and formation energy", "method": {"name": "r²SCAN", "program": "dft", "known_error": "On oxides and halides in our tests, it missed measured formation enthalpies by 0.07 eV per atom and volumes by 1% on average. Its competing phases and elements may have used any of our builds. Put on one zero, their energies agreed within 0.13 meV per atom in nine of ten, but about one magnetic run in fifty ended in another state."}, "notes": ["The hull is built from a list of measured and predicted phases of these elements, in the same method. Most of those were relaxed by a learned potential and then loosely by DFT, which in a few left the potential's cell as it was.", "In our tests the cohesive energies of 22 transition metals missed by 0.4 eV per atom on average, and a compound carries its elements' errors in proportion.", "A label such as O1 counts that element's sites, in the structure's order.", "The formation energy is relative to fcc Sr (ferromagnetic in r²SCAN, unlike the real metal; the moments lower that metal by about 8 meV per Sr atom), hcp Mg, bcc Mo and O₂ molecules.", "The gap in r²SCAN is typically 20 to 30% too narrow, by our tests."], "caution": "Some of these results are doubtful; see the notes after them.", "structure": {"cell": {"a": 5.559, "c": 7.959}, "sites": [["Sr", "4d", 0, 0.5, 0.25], ["Mg", "2a", 0, 0, 0], ["Mo", "2b", 0, 0, 0.5], ["O", "4e", 0, 0, 0.259], ["O", "8h", 0.2239, 0.2946, 0]], "relaxed_in": "r²SCAN", "before_relaxation": {"source": "a measured one from the Crystallography Open Database", "space_group": "P-1", "cell": {"a": 5.566, "b": 5.567, "c": 5.582, "alpha": 60.11, "beta": 60.1, "gamma": 90}, "sites": [["Sr", "2i", 0.2523, 0.7495, 0.4972], ["Mg", "1a", 0, 0, 0], ["Mo", "1e", 0.5, 0.5, 0], ["O", "2i", 0.2257, 0.7159, 0.0155], ["O", "2i", 0.2487, 0.2671, 0.4897], ["O", "2i", 0.2902, 0.2312, 0.991]]}}, "values": {"formation_energy_eV_per_atom": -2.898, "energy_above_hull_meV_per_atom": 0, "cohesive_energy_eV_per_atom": 5.7, "band_gap_eV": 2.57, "gap_is_direct": false, "least_direct_gap_eV": 2.58, "density_g_per_cm3": 5.29, "volume_Å3_per_atom": 12.3, "magnetic_order": "none", "dimensions_of_bonding": 3, "is_polar": false, "nearest_neighbours_Å": {"Mo–O": 1.91, "Mg–O": 2.06, "Sr–O": 2.61}, "neighbours": {"Sr": "12 O (4 at 2.61, 4 at 2.78 and 4 at 3.00 Å) [SrO₁₂ cuboctahedron]", "Mg": "6 O at 2.06 Å [MgO₆ octahedron]", "Mo": "6 O (4 at 1.91 and 2 at 1.92 Å) [MoO₆ octahedron]", "O1": "1 Mo at 1.92 Å, 1 Mg at 2.06 Å and 4 Sr at 2.78 Å", "O2": "1 Mo at 1.91 Å, 1 Mg at 2.06 Å and 4 Sr (2 at 2.61 and 2 at 3.00 Å)"}, "shortest_distances_of_other_pairs_Å": {"Sr–Mg": 3.42, "Sr–Mo": 3.42, "Sr–Sr": 3.93, "Mg–Mo": 3.93}, "lowest_mixture_of_other_formulas": [{"formula": "Sr3MoO6", "space_group": "P1", "share_of_atoms": 0.5, "formation_energy_eV_per_atom": -2.873, "structure_is_by_analogy": true}, {"formula": "SrMoO4", "space_group": "I4_1/a", "share_of_atoms": 0.3, "formation_energy_eV_per_atom": -2.772, "structure_is_from": "the Materials Project"}, {"formula": "MgO", "space_group": "Fm-3m", "share_of_atoms": 0.2, "formation_energy_eV_per_atom": -2.973, "structure_is_from": "the Materials Project"}], "energy_above_that_mixture_meV_per_atom": -36}, "measured": ["Measured at an unlisted temperature, in space group P-1: a = 5.566 Å, b = 5.567 Å, c = 5.582 Å, α = 119.89°, β = 119.90° and γ = 90.00° (Bernuy-Lopez et al., Chemistry of Materials, 2007; COD 4001302). The relaxed volume is 0.2% larger. The relaxed crystal is more symmetric than the measured one: its cell's shape differs by strains of up to 0.4%, and its atoms are displaced by up to 0.13 Å.", "The measured optical gap is 2.7 eV, at room temperature, from the onset of optical absorption, for the crystal whose published structure has space group P-1 (quoted by Berger and Neaton, Physical Review B, 2012).", "Measured: band gap 2.7 eV (powder, diffuse reflectance).", "Measured on Sr2MgMoO6 (P-1): volume 12.29 Å³/atom (diffraction).", "Measured on Sr2MgMoO6 (P-1): volume 12.27 Å³/atom (diffraction)."], "notes_on_the_results": {"notes": ["DFT reaches this structure both by itself and after a learned potential has taken the relaxation's first steps. No distortion of lower symmetry was looked for, except any that an order of spins or orbitals brings, so the crystal may be unstable against one.", "The crystal's relaxation began in space group P-1 with 10 atoms in the primitive cell, and ended within 0.03 Å of the higher symmetry of space group I4/m.", "Through its 12 O, Sr shares faces with 6 Sr, 4 Mg and 4 Mo, and corners with 12 Sr. Through its 6 O, Mg shares faces with 8 Sr, and corners with 6 Mo. Through its 6 O, Mo shares faces with 8 Sr, and corners with 6 Mg.", "Another structure of this formula, one from Alexandria in space group P2_1/c, is level with the crystal, and has nearly the same volume.", "The relaxed crystal is itself among the listed phases, one from the Materials Project, and the Materials Project or the COD lists a sample in its space group.", "No moments survive from a start with parallel spins.", "The band gap is indirect, from a point near k = (0.18, 0.19, 0) to the zone-boundary point k = (0.5, 0.5, 0). The least direct gap lies at the zone-boundary point k = (0.5, 0.5, 0). Here k is in the reciprocal axes of the conventional cell."]}, "run_times": {"relaxation_and_ground_state": ["r²SCAN single point, 2 runs (10 atoms, 4×4×4 k-mesh, spin-polarised): 11 to 13 s each on 4 vCPUs (AMD EPYC).", "r²SCAN relaxation, 2 runs (10 atoms): 8 s (4×4×4 k-mesh, 12 steps) and 9 s (7×7×7 k-mesh, 2 steps) on 16 vCPUs (AMD EPYC).", "r²SCAN relaxation (10 atoms, 48 k-points, 5 steps): 13 s on 4 vCPUs (AMD EPYC).", "r²SCAN single point with band energies (10 atoms, 4×4×4 k-mesh, bands at 246 k-points): 10 s on 16 vCPUs (AMD EPYC).", "r²SCAN single point with band energies, 2 runs (10 atoms, 4×4×4 k-mesh): 7 s (bands at 15 k-points) and 9 s (bands at 45 k-points) on 4 vCPUs (AMD EPYC).", "Together these used 11 vCPU-minutes."]}}